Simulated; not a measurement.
{"formula": "Fe5O8", "space_group": "C2/m", "property": "electric field gradients and quadrupole couplings", "method": {"name": "r²SCAN+U (U = 2.5 eV on Fe)", "program": "dft", "known_error": "In our tests on 74 crystals, none a known magnet or with a U, 83 quadrupole couplings lay typically 10% from the measured ones, but small ones can be far off, and in four salts with nearly degenerate d orbitals Fe's Mössbauer splittings were mostly 1.6 to 3 times too large."}, "notes": ["The gradients are for atoms at rest. Vzz is the tensor's principal value of largest size. A coupling is the size of eQVzz/h, for the isotope's tabulated quadrupole moment Q (Stone, IAEA, INDC(NDS)-0833, 2021). A site's number counts its element's sites in the structure's order.", "The gradients are those of the magnetic state, whose order, uneven filling of the orbitals or slight distortion can give a site a gradient or an asymmetry that the structure's symmetry forbids. Where it makes a site's atoms differ, the largest is given. An NQR line leaves out the hyperfine field of that order, which would split it.", "The remaining notes are on the crystal's structure and ground state.", "In our tests on oxides, the gap in r²SCAN with a U missed measured ones by 0.5 eV on average, and was about as often too wide as too narrow.", "r²SCAN+U can choose the wrong magnetic order, or give one to a crystal that really has none."], "caution": "Some of these results are doubtful; see the notes after them.", "structure": {"cell": {"a": 9.654, "b": 5.815, "c": 5.033, "beta": 96.66}, "sites": [["Fe", "2a", 0, 0, 0], ["Fe", "4h", 0, 0.2582, 0.5], ["Fe", "4i", 0.2924, 0, 0.9339], ["O", "4i", 0.0996, 0, 0.3271], ["O", "4i", 0.3918, 0, 0.6438], ["O", "8j", 0.1285, 0.2293, 0.8576]], "relaxed_in": "r²SCAN+U (U = 2.5 eV on Fe)", "starting_structure": "a guess, made by putting other elements into another crystal's structure, and relaxing or resizing it with learned potentials"}, "values": {"sites": {"Fe1": {"Vzz_1e21_V_per_m2": -4.07, "asymmetry": 0.47}, "Fe2": {"Vzz_1e21_V_per_m2": 4.07, "asymmetry": 0.22}, "Fe3": {"Vzz_1e21_V_per_m2": 2.64, "asymmetry": 0.25}, "O1": {"Vzz_1e21_V_per_m2": 7.25, "asymmetry": 0.08, "Vzz_axis": "towards a neighbouring Fe", "isotope": "17O", "quadrupole_coupling_size_MHz": 4.49, "highest_NQR_line_MHz": 1.34}, "O2": {"Vzz_1e21_V_per_m2": -4.47, "asymmetry": 0.91, "Vzz_axis": "at 82° to its shortest bond (to Fe)", "isotope": "17O", "quadrupole_coupling_size_MHz": 2.77, "highest_NQR_line_MHz": 0.742}, "O3": {"Vzz_1e21_V_per_m2": -2.6, "asymmetry": 0.96, "Vzz_axis": "at 57° to its shortest bond (to Fe)", "isotope": "17O", "quadrupole_coupling_size_MHz": 1.61, "highest_NQR_line_MHz": 0.429}}}, "ground_state": {"method": "r²SCAN+U", "program": "dft", "energy_above_hull_meV_per_atom": 83, "magnetic_order": "ferrimagnetic"}, "notes_on_the_results": {"notes": ["By Löwdin's projections, O1's p orbital along the axis of Vzz holds 1.55 electrons, and the two across it 1.76 each on average; O2's p orbital along the axis of Vzz holds 1.79 electrons, and the two across it 1.69 each on average; O3's p orbital along the axis of Vzz holds 1.77 electrons, and the two across it 1.70 each on average. These counts move charge from anions to cations, so they compare only between sites with like neighbours, and to about 0.03 electron. In our tests such counts followed large changes of a gradient, but not always those of about 10%.", "Where the asymmetry is near 1, Vzz's sign and axis say little.", "The remaining notes are on the crystal's structure and ground state.", "The crystal's relaxation moved far from the starting structure.", "Another structure of this formula, one from the Materials Project in space group P4_332, lies 8 meV per atom below the crystal.", "The electrons with a U may settle in several states, and this is the lowest that a search found in this cell."]}, "run_times": {"this_property": ["r²SCAN+U single point with electric field gradients (13 atoms, 288 k-points, spin-polarised): 22 s on 16 vCPUs (AMD EPYC).", "r²SCAN+U single point (13 atoms, 288 k-points, spin-polarised): 28 s on 16 vCPUs (AMD EPYC).", "Together these used 13 vCPU-minutes."]}}